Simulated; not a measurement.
{"material": "amorphous SiO₂/largely crystalline HfO₂ with an oxide layer of 50% Gd and 50% La", "family": "dipole layers between amorphous silica and largely crystalline hafnia", "design": {"dopant": "La", "codopant": "Gd", "share": 50}, "added_cations_1e14_per_cm2": {"Gd": 3.63, "La": 3.63}, "method": "Learned potentials made this structure. NEP89 quenched the two films, and PET-MAD relaxed them, and then, with every mass set to 25 u, melted the middle of the stack at 5000 K, held it at 3200 K for 4.5 ps, cooled it to 1400 K in 9 ps and then to 100 K, and relaxed it. r²SCAN in VASP at 420 eV (PAW, Γ point, dipole correction) then relaxed it for up to 12 steps, towards 0.12 eV/Å. Atoms tagged 0 stayed where the potentials put them, and those tagged 2 moved as one body. A threshold shift is the vacuum step of a blank, which is the same stack with a layer of HfO₂, less this stack's. The learned potential is poor for open 4f shells, so it melted Y in place of Gd, and only the DFT relaxation tells the two apart. There Gd is trivalent, with its 4f electrons held in the core, so their levels are left out of the gap. Our DFT code has no PAW file of Eu, Gd or Yb with 4f in the core, so VASP calculated these cells. The undoped ones are our DFT code's.", "check_against_measurements": "This method missed its check: for six elements, differences between mean shifts were 0.32 V off, where 0.25 was allowed and predicting no change gives 0.44. That supports a large change's direction, and not its size. The other quantities are unchecked. Measured with Gd alone, in other stacks: about −0.35 V from a cap of unknown dose, though +0.11 V without the gate's silicon overlayer (Caraveo-Frescas et al., Applied Physics Letters, 2012).", "limits": "There is no silicon channel, gate metal or fixed charge, and the layer was put at the interface by hand. The potentials have no explicit long-range electrostatics. PET-MAD's energies favour large dipoles more than r²SCAN's do, so it probably exaggerates differences between layers. The slab's free faces can set its gap. The melt's height is fixed by an assumed volume for each oxide, which the added thickness mostly repeats.", "note": "This is one small glass. Its step scatters from glass to glass by 0.6 to 1.2 V, depending on the layer, so only the mean of many is a prediction. A state's shares are of its weight inside VASP's PAW spheres, and another division would give other shares.", "zero_of_the_shifts": "The blank only adds HfO₂ to HfO₂, which should shift nothing, yet its vacuum step lies 0.26 ± 0.05 V from that of the stack with no layer, for an unknown cause. So the zero of these shifts is unsure by about that much, and those from the blank were mostly more negative than the measured ones.", "threshold_shift_of_all_cells_V": {"mean": -0.617, "standard_error": 0.077, "cells": 128, "mean_from_the_stack_with_no_layer": -0.352}, "r2SCAN": {"vacuum_step_hafnia_less_silica_eV": -1.614, "slab_gap_eV": 3.691, "highest_filled_state_shares": {"Si": 0.0, "O": 0.89, "Hf": 0.0, "Gd": 0.07, "La": 0.04}, "lowest_empty_state_shares": {"Si": 0.0, "O": 0.14, "Hf": 0.86, "Gd": 0.0, "La": 0.0}, "threshold_shift_V": 0.241, "largest_force_left_eV_per_angstrom": 0.189, "dopants": {"Gd": {"effective_coordination_number": 4.72, "oxygen_bond_angstrom": 2.254, "share_of_its_oxygens_on_Si": 0.62, "share_of_its_oxygens_on_Hf": 0.31}, "La": {"effective_coordination_number": 4.77, "oxygen_bond_angstrom": 2.398, "share_of_its_oxygens_on_Si": 0.56, "share_of_its_oxygens_on_Hf": 0.39}}, "Si_O_Si_bridges": 39, "oxygens_on_one_Si": 18, "O_O_bonds": 0}, "structure_from_the_learned_potentials": {"cell_angstrom": [10.5, 10.5, 29.0], "elements": "Si Si Si O Si O Si O O O O Si Si Si Si O O Si O Si Si O O Si O Si O O Si O O Si O Si O Si Si O Si Si Si O O O O O O O O Si O O O O Si O O O O O O O O O O O O O O O O O O Hf Hf O O O O O O O O O Hf O O O O O O O O Hf O O O Hf O Hf O O Hf O Hf Hf Hf O O O Hf O O Hf Hf O O Hf O O Hf Hf O O O Hf Hf O O Hf Hf O Hf O O O O Hf Hf O O Hf O O O Gd O O Gd Gd La O O O La O La O O O O La Gd O", "tags": "10111100011101110101110110100110100001000111000001010100100100000101011121111211211122212221211122121122112222222211222211212111121121211212122111111111111111111111", "positions_angstrom": [[4.418, 6.984, 10.45], [4.583, 10.281, 5.951], [7.194, 9.709, 12.965], [7.665, 0.465, 13.878], [5.661, 10.376, 16.662], [8.288, 4.808, 12.168], [7.96, 3.932, 8.337], [3.571, 0.845, 5.193], [2.392, 4.998, 7.455], [10.49, 0.185, 11.616], [5.723, 6.863, 9.487], [0.747, 6.632, 17.403], [2.43, 1.911, 5.71], [3.042, 1.2, 11.316], [4.698, 3.136, 10.249], [2.904, 0.834, 9.722], [4.439, 0.126, 7.554], [0.376, 1.403, 12.617], [9.932, 1.533, 7.209], [9.164, 4.989, 10.82], [9.308, 10.135, 10.696], [3.077, 6.501, 9.615], [4.771, 2.489, 8.732], [4.127, 9.188, 12.461], [6.079, 3.779, 10.658], [3.667, 1.329, 8.356], [3.615, 5.07, 16.711], [2.744, 3.464, 5.282], [8.448, 7.494, 6.508], [1.488, 7.674, 16.429], [9.727, 0.21, 18.059], [3.612, 7.319, 6.238], [1.746, 5.225, 13.812], [7.721, 10.218, 5.77], [0.664, 5.128, 5.589], [2.115, 6.365, 8.287], [6.062, 6.389, 7.977], [7.887, 10.072, 11.474], [2.249, 4.91, 5.83], [8.604, 1.15, 8.063], [9.87, 1.815, 5.606], [1.787, 2.046, 11.976], [4.223, 8.503, 10.967], [3.522, 8.28, 13.639], [9.361, 3.34, 5.268], [0.924, 1.578, 5.141], [7.606, 2.42, 7.878], [9.434, 7.773, 7.786], [8.337, 8.736, 5.467], [9.84, 7.374, 9.268], [4.711, 6.505, 7.116], [3.259, 3.819, 10.328], [7.852, 10.403, 7.382], [1.595, 6.308, 18.76], [9.651, 4.77, 6.012], [9.295, 4.494, 7.584], [0.704, 6.53, 9.045], [6.132, 10.405, 5.424], [3.072, 6.178, 5.182], [9.005, 0.768, 9.561], [4.128, 8.732, 5.652], [7.008, 7.414, 7.202], [8.808, 6.131, 5.677], [6.715, 4.896, 7.966], [2.352, 7.602, 7.248], [0.595, 5.22, 16.483], [8.712, 0.802, 5.026], [8.6, 3.804, 9.843], [2.51, 1.845, 7.337], [9.885, 8.742, 10.112], [8.818, 6.383, 10.035], [0.175, 4.997, 11.375], [8.664, 1.631, 23.9], [3.045, 7.096, 19.837], [8.873, 10.312, 19.807], [6.919, 6.457, 18.728], [1.716, 3.491, 18.585], [8.634, 3.382, 21.946], [6.567, 1.243, 16.848], [2.038, 1.502, 20.153], [0.979, 8.617, 23.974], [4.169, 5.082, 20.127], [4.426, 6.057, 11.747], [9.398, 5.127, 20.244], [4.788, 5.119, 22.43], [8.667, 8.623, 23.91], [8.631, 10.37, 21.954], [6.718, 3.752, 19.17], [5.908, 3.372, 22.134], [3.418, 1.624, 23.912], [8.637, 6.881, 21.945], [9.152, 3.308, 15.268], [0.664, 6.876, 22.145], [3.195, 3.166, 19.894], [7.465, 1.328, 19.784], [6.242, 3.429, 13.821], [3.419, 8.614, 23.9], [7.378, 6.872, 23.527], [4.604, 1.617, 20.281], [10.044, 5.127, 22.432], [9.409, 3.081, 18.085], [4.642, 8.645, 20.27], [7.372, 3.377, 23.526], [3.385, 6.853, 21.952], [8.573, 3.262, 19.828], [3.213, 10.365, 19.688], [10.044, 8.622, 22.443], [3.378, 10.376, 21.956], [3.379, 3.364, 21.947], [3.417, 5.11, 23.906], [10.044, 1.625, 22.439], [0.977, 1.625, 23.969], [0.974, 5.125, 23.964], [7.375, 10.374, 23.534], [5.912, 8.313, 18.636], [3.296, 2.732, 15.381], [0.656, 3.375, 22.148], [2.129, 10.37, 23.544], [6.228, 8.62, 23.958], [0.657, 10.372, 22.16], [5.254, 5.113, 18.219], [4.994, 3.887, 15.231], [6.223, 5.123, 23.956], [2.243, 0.334, 17.948], [8.664, 5.131, 23.897], [2.026, 3.784, 16.622], [5.93, 1.889, 18.7], [4.578, 10.442, 15.54], [4.981, 10.384, 18.275], [2.127, 6.867, 23.537], [8.762, 6.996, 19.712], [2.102, 8.789, 19.892], [4.787, 1.624, 22.436], [6.487, 9.002, 16.836], [6.225, 1.63, 23.959], [9.922, 1.643, 20.313], [6.343, 4.477, 16.627], [4.795, 8.618, 22.434], [0.676, 1.604, 18.504], [5.903, 10.374, 22.15], [9.897, 8.578, 20.33], [2.128, 3.371, 23.535], [5.91, 6.869, 22.136], [7.524, 8.796, 19.66], [5.581, 9.856, 12.717], [2.896, 6.694, 14.962], [9.74, 2.545, 12.63], [4.38, 7.015, 18.266], [2.359, 5.094, 11.664], [8.61, 4.889, 16.636], [2.389, 0.406, 15.507], [0.911, 2.061, 16.51], [4.374, 3.151, 18.223], [3.065, 10.416, 12.299], [6.693, 6.154, 13.26], [0.543, 0.788, 14.104], [7.279, 2.433, 12.131], [4.768, 5.654, 14.473], [9.665, 6.818, 17.887], [7.543, 8.225, 13.363], [8.54, 5.834, 14.749], [9.038, 1.214, 15.671], [10.01, 4.609, 13.706], [4.517, 1.91, 11.406]]}, "structure_after_r2SCAN": {"cell_angstrom": [10.5, 10.5, 29.0], "elements": "Si Si Si O Si O Si O O O O Si Si Si Si O O Si O Si Si O O Si O Si O O Si O O Si O Si O Si Si O Si Si Si O O O O O O O O Si O O O O Si O O O O O O O O O O O O O O O O O O Hf Hf O O O O O O O O O Hf O O O O O O O O Hf O O O Hf O Hf O O Hf O Hf Hf Hf O O O Hf O O Hf Hf O O Hf O O Hf Hf O O O Hf Hf O O Hf Hf O Hf O O O O Hf Hf O O Hf O O O Gd O O Gd Gd La O O O La O La O O O O La Gd O", "tags": "10111100011101110101110110100110100001000111000001010100100100000101011121111211211122212221211122121122112222222211222211212111121121211212122111111111111111111111", "positions_angstrom": [[4.448, 7.018, 10.449], [4.583, 10.281, 5.951], [7.254, 9.686, 12.989], [7.764, 0.4, 13.936], [5.795, 10.196, 16.725], [8.287, 4.804, 12.179], [7.96, 3.932, 8.337], [3.571, 0.845, 5.193], [2.392, 4.998, 7.455], [10.516, 0.171, 11.611], [5.742, 6.882, 9.483], [0.883, 6.52, 17.502], [2.43, 1.911, 5.71], [3.064, 1.199, 11.315], [4.725, 3.138, 10.245], [2.915, 0.822, 9.726], [4.439, 0.126, 7.554], [0.409, 1.385, 12.614], [9.932, 1.533, 7.209], [9.153, 4.984, 10.819], [9.32, 10.139, 10.694], [3.103, 6.542, 9.602], [4.771, 2.489, 8.732], [4.174, 9.199, 12.48], [6.12, 3.757, 10.651], [3.667, 1.329, 8.356], [3.729, 4.855, 16.816], [2.744, 3.464, 5.282], [8.448, 7.494, 6.508], [1.592, 7.604, 16.555], [9.891, 0.054, 18.118], [3.612, 7.319, 6.238], [1.776, 5.259, 13.813], [7.721, 10.218, 5.77], [0.664, 5.128, 5.589], [2.115, 6.365, 8.287], [6.062, 6.389, 7.977], [7.908, 10.102, 11.496], [2.249, 4.91, 5.83], [8.604, 1.15, 8.063], [9.87, 1.815, 5.606], [1.804, 2.043, 11.964], [4.27, 8.538, 10.978], [3.542, 8.293, 13.652], [9.361, 3.34, 5.268], [0.924, 1.578, 5.141], [7.606, 2.42, 7.878], [9.434, 7.773, 7.786], [8.337, 8.736, 5.467], [9.838, 7.371, 9.267], [4.711, 6.505, 7.116], [3.299, 3.838, 10.337], [7.852, 10.403, 7.382], [1.752, 6.145, 18.833], [9.651, 4.77, 6.012], [9.295, 4.494, 7.584], [0.712, 6.533, 9.061], [6.132, 10.405, 5.424], [3.072, 6.178, 5.182], [8.995, 0.765, 9.564], [4.128, 8.732, 5.652], [7.008, 7.414, 7.202], [8.808, 6.131, 5.677], [6.715, 4.896, 7.966], [2.352, 7.602, 7.248], [0.726, 5.141, 16.542], [8.712, 0.802, 5.026], [8.613, 3.795, 9.842], [2.51, 1.845, 7.337], [9.878, 8.738, 10.116], [8.812, 6.374, 10.025], [0.164, 4.993, 11.362], [8.808, 1.452, 23.939], [3.216, 6.921, 19.882], [9.034, 10.144, 19.85], [7.074, 6.281, 18.774], [1.902, 3.312, 18.62], [8.778, 3.203, 21.984], [6.785, 1.001, 16.952], [2.208, 1.326, 20.195], [1.124, 8.438, 24.012], [4.333, 4.895, 20.187], [4.472, 6.097, 11.755], [9.541, 4.96, 20.301], [4.933, 4.94, 22.469], [8.812, 8.444, 23.948], [8.775, 10.191, 21.992], [6.914, 3.569, 19.169], [6.052, 3.194, 22.172], [3.562, 1.445, 23.951], [8.781, 6.702, 21.983], [9.301, 3.264, 15.339], [0.808, 6.696, 22.183], [3.363, 2.979, 19.932], [7.644, 1.169, 19.851], [6.278, 3.4, 13.844], [3.564, 8.435, 23.939], [7.522, 6.693, 23.565], [4.774, 1.434, 20.336], [10.188, 4.948, 22.47], [9.604, 2.903, 18.153], [4.812, 8.455, 20.319], [7.517, 3.198, 23.565], [3.529, 6.674, 21.991], [8.749, 3.085, 19.865], [3.369, 10.201, 19.719], [10.188, 8.443, 22.482], [3.523, 10.197, 21.994], [3.524, 3.184, 21.985], [3.562, 4.931, 23.945], [10.189, 1.446, 22.477], [1.122, 1.446, 24.007], [1.119, 4.946, 24.003], [7.52, 10.195, 23.573], [6.052, 8.124, 18.675], [3.348, 2.662, 15.364], [0.8, 3.196, 22.186], [2.273, 10.192, 23.582], [6.373, 8.441, 23.996], [0.802, 10.193, 22.199], [5.403, 4.923, 18.278], [5.037, 3.82, 15.265], [6.367, 4.944, 23.994], [2.418, 0.189, 17.984], [8.809, 4.952, 23.936], [2.096, 3.667, 16.662], [6.111, 1.702, 18.768], [4.711, 10.367, 15.613], [5.145, 10.206, 18.34], [2.272, 6.688, 23.576], [8.887, 6.833, 19.783], [2.289, 8.615, 19.923], [4.932, 1.445, 22.475], [6.524, 8.756, 16.842], [6.37, 1.451, 23.998], [10.098, 1.467, 20.366], [6.421, 4.329, 16.653], [4.94, 8.439, 22.472], [0.843, 1.438, 18.553], [6.048, 10.195, 22.188], [10.031, 8.406, 20.391], [2.272, 3.192, 23.574], [6.054, 6.69, 22.174], [7.69, 8.645, 19.635], [5.633, 9.84, 12.777], [2.947, 6.676, 15.004], [9.752, 2.508, 12.652], [4.536, 6.821, 18.319], [2.351, 5.162, 11.634], [8.671, 4.829, 16.715], [2.524, 0.333, 15.496], [1.047, 1.91, 16.564], [4.57, 2.959, 18.301], [3.117, 10.434, 12.326], [6.695, 6.134, 13.305], [0.632, 0.774, 14.098], [7.294, 2.402, 12.142], [4.813, 5.603, 14.556], [9.806, 6.696, 17.989], [7.61, 8.184, 13.317], [8.543, 5.779, 14.821], [9.196, 1.154, 15.709], [10.043, 4.602, 13.733], [4.54, 1.905, 11.392]]}, "run_times": ["melt and quench of 2 cells with the learned potential PET-MAD, 64 runs (164 atoms): 2,233 to 5,214 s each on 4 vCPUs (AMD EPYC, Intel Xeon).", "r²SCAN relaxation in VASP, 128 runs (164 atoms): 1,324 to 6,794 s each on 16 vCPUs (AMD EPYC, Intel Xeon).", "HSE06 single point in VASP, 4 runs (164 atoms): 1,535 to 2,508 s each on 16 vCPUs (AMD EPYC)."]}